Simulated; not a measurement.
{"formula": "Na5NdW4O16", "space_group": "I4_1/a", "property": "band gap under pressure", "method": {"name": "r²SCAN, from cells of slightly less and more volume with the shape and atoms relaxed, at 0 K", "program": "our DFT code", "known_error": "In our tests of r²SCAN on nine mostly stiff crystals without moments, the gap's dE/d ln V was on average 1.0 eV from the measured one and its dE/dP 7 meV per GPa, though a soft crystal's error per GPa can be many times that; none of those tests used our PAW files with 4f in the core."}, "notes": ["With 4f held in the core, the band edges are those of the other electrons, and the real crystal may have a 4f level between them.", "The slopes leave out spin–orbit coupling, which can change them.", "The remaining notes are on the crystal's structure and ground state.", "Nd is calculated as trivalent, with its 4f electrons held in the core, so their moment and levels are left out. Its PAW file is pslibrary's, regenerated with an added f projector that was set by agreement with VASP.", "The gap in r²SCAN is usually too narrow, but the 4f levels that are left out, above all Pr's and Tb's, can really lie inside a wide gap, and make the real one narrower still.", "The ground state's values with spin–orbit coupling are our DFT code's without it, plus the changes that VASP finds in r²SCAN, since our DFT code can't add it with our PAW files that hold 4f electrons in the core."], "caution": "Some of these results are doubtful; see the notes after them.", "values": {"gap_slope_with_pressure_meV_per_GPa": -4.0, "gap_slope_with_log_volume_eV": 0.21, "least_direct_gap_slope_with_log_volume_eV": 0.21, "hydrostatic_bulk_modulus_GPa": 53.6}, "structure": {"origin_choice": 2, "cell": {"a": 11.567, "c": 11.387}, "sites": [["Na", "4a", 0, 0.25, 0.125], ["Na", "16f", 0.1217, 0.0452, 0.8422], ["Nd", "4b", 0, 0.25, 0.625], ["W", "16f", 0.0958, 0.0682, 0.3596], ["O", "16f", 0.0281, 0.3989, 0.2734], ["O", "16f", 0.0609, 0.3662, 0.7941], ["O", "16f", 0.0843, 0.4332, 0.561], ["O", "16f", 0.1832, 0.4659, 0.9852]], "relaxed_in": "r²SCAN", "starting_structure": "a calculated one from the Materials Project"}, "ground_state": {"method": "r²SCAN", "program": "our DFT code", "energy_above_hull_meV_per_atom": 5, "band_gap_eV": 5.21, "band_gap_with_spin_orbit_eV": 5.14, "magnetic_order_without_4f_moments": "none"}, "notes_on_the_results": {"notes": ["With 2% less and more volume (steps of 0.02 in ln V), and the shape and atoms relaxed, the pressure changes by +1.13 and −1.01 GPa, which is a bulk modulus of 53.6 GPa. Each 1% of volume changes a by 0.33% and c by 0.35%.", "The r²SCAN gap changes by −5 meV when squeezed and by +3 meV when stretched, so dE/d ln V is 0.21 eV and dE/dP is −4.0 meV per GPa.", "The gap stays direct, so the least direct gap has nearly the same slope.", "A slope of under 1 eV in the volume is within the method's error, so even its sign is unsure."]}, "run_times": {"this_property": ["Our DFT code, r²SCAN relaxation in a fixed cell, 5 runs (52 atoms, 4×4×4 k-mesh): from 45 s (3 steps) to 2.6 min (5 steps) on 16 vCPUs (Intel Xeon), summing to 6.4 min.", "Our DFT code, r²SCAN single point with band energies, 3 runs (52 atoms, 16 k-points, bands at 31 k-points): 18 to 37 s each on 16 vCPUs (Intel Xeon), summing to 90 s.", "Together these used 2.1 vCPU-hours."]}}